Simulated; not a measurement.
{"formula": "NaTlWF6", "space_group": "P-31c", "property": "orbital make-up of the electronic states", "method": {"name": "r²SCAN+U (U = 3 eV on W), with Löwdin's projections of the states", "program": "our DFT code", "known_error": "In our tests on eleven compounds of Cr to Ni, VASP's U, which acts on other orbitals than our DFT code's, gave the d states 1 to 9 points more of the valence edge, in one made the lowest empty state another band's, and moved the d states' centre up by up to 0.4 eV and the anion's p down by up to 0.6 in the five where those were compared, while another choice of orbitals often changes a share by 10 to 60% of itself."}, "notes": ["Our DFT code projects the states on free atoms' orbitals, made orthogonal by Löwdin's method, and our own script averages over energy, so counts and shares are approximate.", "A shell's centre is the mean energy of the middle 80% of its filled states, over all its element's atoms, and its marks are the means around their 10% and 90% points. Its count includes its share of the bonds, so a formally empty shell has one too.", "What a shell has below the lowest energy that is counted, as in the 2s bands of N, O and F, is left out, so its count can be short.", "Energies are from the valence-band top, and states are counted down to −12 eV, or −17 for Tl 6s. A shell may have gaps between its marks, so its centre is a mean and needn't be a level. Weight in a distant band can pull a mark far out, and the centre too.", "The U lowers the filled states of the shell that it acts on and raises the empty ones, so these figures depend on its size.", "The shares of the highest filled and the lowest empty state are means over any states that are degenerate with them. Those within 0.3 eV can differ, since a flatter band nearby can outweigh that state.", "The rest of the states lies in shells that aren't named, such as most elements' outer s, or in no orbital, as between the atoms. Most metals' empty p shells aren't projected on, so their neighbours' counts and shares take in part of that weight.", "These states are calculated without spin–orbit coupling, which would split Tl 6p and W 5d.", "The remaining notes are on the crystal's structure and ground state.", "The gap in r²SCAN+U may be too narrow, but a U on Mo or W can also open a gap in a crystal that is really a metal.", "The magnetic orders were compared without spin–orbit coupling, which is strong on W, and can change which is lowest.", "r²SCAN+U can choose the wrong magnetic order, or give one to a crystal that really has none."], "caution": "The crystal's structure or ground state is in some doubt; see the notes after the results.", "values": {"filled_shells": {"Tl 6s": {"electrons_per_atom": 1.9, "centre_eV": -3.4, "lower_mark_eV": -6.5, "upper_mark_eV": -2.5}, "Tl 6p": {"electrons_per_atom": 0.3, "centre_eV": -5.39, "lower_mark_eV": -6.8, "upper_mark_eV": -2.9}, "W 5d": {"electrons_per_atom": 3.3, "centre_eV": -4.12, "lower_mark_eV": -6.9, "upper_mark_eV": -0.1}, "F 2p": {"electrons_per_atom": 5.6, "centre_eV": -5.09, "lower_mark_eV": -6.7, "upper_mark_eV": -4.0}}, "shares_within_0.3_eV_of_the_valence_band_top_percent": {"W 5d": 63, "F 2p": 34, "Tl 6p": 1, "the rest": 2}, "shares_within_0.3_eV_of_the_conduction_band_bottom_percent": {"W 5d": 78, "F 2p": 17, "Tl 6p": 2, "the rest": 3}, "shares_of_the_highest_filled_state_percent": {"W 5d": 58, "F 2p": 37, "Tl 6s": 3, "the rest": 2}, "shares_of_the_lowest_empty_state_percent": {"W 5d": 77, "F 2p": 16, "Tl 6p": 5, "the rest": 2}, "other_spins_edge_below_the_valence_band_top_eV": 2.26, "other_spins_edge_above_the_conduction_band_bottom_eV": 0.92, "top_and_bottom_have_opposite_spins": false}, "structure": {"cell": {"a": 5.745, "c": 11.713}, "sites": [["Na", "2c", "1/3", "2/3", 0.25], ["Tl", "2b", 0, 0, 0], ["W", "2d", "2/3", "1/3", 0.25], ["F", "12i", 0.0432, 0.392, 0.653]], "relaxed_in": "r²SCAN+U (U = 3 eV on W)", "starting_structure": "a calculated one from the Alexandria database"}, "ground_state": {"method": "r²SCAN+U", "program": "our DFT code", "energy_above_hull_meV_per_atom": 31, "magnetic_order": "ferromagnetic", "kind_of_order_is_decided_in_this_method": false}, "notes_on_the_results": {"notes": ["The remaining notes are on the crystal's structure and ground state.", "The magnetic order is undecided, since the lowest states are too close to rank with confidence.", "The gap depends on the order: in r²SCAN+U and on the same k-points, another state, with opposed spins and no net moment, has a gap that is 0.13 eV wider.", "The electrons with a U may settle in several states, and this is the lowest that a search found in this cell."]}, "run_times": {"this_property": ["Our DFT code, r²SCAN+U single point with density of states (18 atoms, 75 k-points, 605-point k-mesh for the density of states, spin-polarised): 56 s on 16 vCPUs (Intel Xeon)."]}}